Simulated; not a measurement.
{"material": "amorphous La₄₁Hf₄₀Al₁₉ oxide", "family": "amorphous high-κ oxides", "design": {"base": "La", "second": "Al", "second_percent": 19, "third": "Hf", "third_percent": 40, "fourth": null, "fourth_percent": 0, "nitrogen": 0}, "nominal_atomic_percent": {"Al": 7.04, "Hf": 14.81, "La": 15.19, "O": 62.96}, "method": "One cell of this glass, which learned potentials quenched from the melt and DFT then relaxed. One cell's values scatter about the glass's. Springs kept the hot anions from pairing. So fast a quench leaves more disorder than a real glass has, and the composition may really crystallise or unmix. VASP then calculated the cells in r²SCAN+rVV10 at one k-point, without spin. A cell counts as relaxed if no force is over 0.15 eV/Å. A learned potential proposes how the ions follow a strain or a field, and directions in which it slides are pinned. That can leave one cell's modulus a fifth too high. The moduli are Voigt's averages, an upper bound. Neighbours are counted within 1.32 times the cation's usual distance to its three nearest anions, and their means are over the cations. The mean bond length averages each kind of bond's median. The formation energy is from the elements' crystals and molecules, whose runs had their own cutoff and k-meshes, with no correction. The electrons' responses are plain r²SCAN's. The spectrum is of independent electrons on a finer mesh, with the empty bands raised by HSE06's shift. Tauc's line is fitted where α is 30,000 to 200,000 per cm, and no gap is given where it ends well below the cells' lowest transitions. The index is at 633 nm, from ε∞ in a finite field, with that spectrum's dispersion.", "check_against_measurements": {"summary": "Against measurements on dense films and bulk glasses of oxides and oxynitrides, this method's mean error, and its root-mean-square error in a change, were: density 1% low and 5% (45 cases); Young's modulus 18% low and 21% (29 cases); index 1% high and 3% (34 cases); dielectric constant κ 3% low and 37% (76 cases); Tauc gap 13% low and 23% (31 cases, and 1 with no value). Over amorphous materials of all sorts, they were 1% high and 2% for 50 bond lengths, and 1% high and 13% for 53 coordination numbers. No formation energy or thermal conductivity was compared.", "properties": {"density": {"bar": "met", "least_change_taken_as_resolved": "12%"}, "Young's modulus": {"bar": "missed, with an error in a change of 21% (23% among films), against a bar of 11% and 64% for predicting no change", "least_change_taken_as_resolved": "26%"}, "refractive index": {"bar": "missed, with an error in a change of 4.1% among films, against a bar of 3.5% and 19% for predicting no change", "least_change_taken_as_resolved": "7%"}, "dielectric constant κ": {"bar": "missed, with an error in a change of 37% (45% among films), against a bar of 15% and 90% for predicting no change", "least_change_taken_as_resolved": "57%"}, "Tauc gap": {"bar": "missed, with an error in a change of 23%, against a bar of 9% and 39% for predicting no change", "least_change_taken_as_resolved": "26%"}, "mean bond length": {"bar": "missed, with an error in a change of 2.7% among films, against a bar of 2% and 22% for predicting no change", "least_change_taken_as_resolved": "4%"}, "mean coordination number": {"bar": "missed, with an error in a change of 13% (15% among films), against a bar of 10% and 69% for predicting no change", "least_change_taken_as_resolved": "17%"}}}, "known_limit": "In the comparison with measurements, five of nine films with much La or Zr had a calculated κ of 1.6 to 1.8 times the measured one, though two of LaLuO₃ had a third too little. So a rise in κ that comes from adding either may not be real.", "atoms_in_the_cell": {"Al": 7, "Hf": 15, "La": 15, "O": 63}, "density_g_per_cm3": 7.076, "youngs_modulus_gpa": 119.96, "mean_coordination": 6.216, "mean_bond_length_angstrom": 2.252, "formation_energy_ev_per_atom": -3.674, "static_dielectric_constant": 19.097, "refractive_index": 2.006, "tauc_gap_ev": 5.524, "bulk_modulus_gpa": 108.722, "shear_modulus_gpa": 45.574, "electronic_dielectric_constant": 3.918, "hse06_gap_between_levels_at_gamma_ev": 5.215, "failures": [], "structure_from_the_learned_potential": {"cubic_cell_side_angstrom": 11.226, "positions_angstrom": {"Al": [[3.338, 5.095, 6.757], [0.818, 9.503, 8.996], [6.488, 9.243, 4.986], [5.584, 0.593, 0.208], [0.882, 6.773, 7.213], [9.58, 10.167, 5.914], [10.524, 4.522, 7.861]], "Hf": [[6.202, 8.577, 8.094], [2.369, 3.053, 1.539], [7.614, 3.984, 7.507], [9.208, 7.088, 2.317], [2.778, 0.238, 9.776], [8.821, 6.962, 6.794], [1.704, 4.211, 9.738], [2.688, 1.597, 6.858], [10.548, 1.455, 8.171], [0.366, 9.1, 3.585], [8.06, 2.092, 10.832], [0.387, 1.329, 4.55], [10.098, 4.223, 0.96], [5.529, 3.946, 1.655], [6.214, 6.232, 4.736]], "La": [[3.226, 9.072, 6.386], [0.905, 7.803, 0.352], [4.815, 3.06, 4.799], [4.889, 3.048, 9.288], [3.184, 6.818, 3.186], [3.081, 11.111, 2.636], [5.856, 8.404, 1.498], [8.688, 9.769, 10.218], [11.214, 0.751, 0.574], [8.367, 10.911, 2.693], [8.707, 3.258, 4.299], [6.84, 0.593, 7.065], [4.127, 6.624, 10.122], [0.642, 5.144, 4.377], [7.785, 6.222, 10.308]], "O": [[4.697, 1.927, 6.973], [1.186, 8.439, 7.637], [1.041, 10.033, 2.018], [10.78, 8.718, 9.901], [7.859, 5.341, 5.828], [9.665, 1.182, 3.926], [2.71, 3.607, 6.001], [0.637, 1.484, 6.629], [0.379, 7.184, 2.843], [6.423, 9.739, 3.286], [1.214, 1.672, 2.685], [4.117, 2.536, 2.441], [4.723, 0.658, 9.911], [9.4, 2.265, 1.234], [8.533, 4.077, 10.932], [3.422, 3.834, 11.186], [5.017, 5.199, 3.299], [7.934, 10.368, 5.274], [2.311, 8.909, 4.166], [2.912, 10.997, 7.739], [0.601, 0.079, 9.169], [8.079, 7.813, 8.459], [4.794, 10.667, 1.231], [8.113, 8.006, 0.871], [6.996, 2.796, 5.931], [0.744, 5.481, 8.389], [6.335, 4.96, 8.708], [6.009, 2.421, 0.252], [9.744, 10.413, 0.94], [6.817, 3.236, 2.947], [5.505, 9.866, 6.369], [3.35, 4.856, 8.52], [11.096, 10.529, 4.962], [9.024, 5.389, 8.297], [2.158, 4.656, 2.701], [9.484, 1.035, 9.936], [5.855, 5.533, 0.467], [7.497, 6.652, 3.222], [7.306, 0.233, 0.303], [9.885, 8.475, 6.195], [3.589, 7.666, 1.199], [11.049, 3.22, 4.739], [10.051, 6.232, 0.543], [7.024, 7.791, 6.033], [0.681, 3.545, 0.362], [2.396, 1.062, 0.412], [4.933, 5.168, 5.983], [7.284, 2.378, 8.842], [9.802, 4.962, 2.823], [1.882, 6.034, 10.651], [5.041, 7.826, 4.389], [6.885, 10.306, 8.727], [4.359, 7.783, 7.988], [2.616, 0.878, 4.909], [2.533, 2.236, 8.926], [9.424, 0.051, 7.283], [10.689, 5.945, 6.39], [2.211, 9.511, 10.141], [11.188, 3.275, 9.034], [9.57, 8.82, 3.237], [6.026, 8.049, 10.141], [9.535, 3.145, 7.138], [2.244, 6.382, 6.111]]}}, "structure_relaxed_by_dft": {"cubic_cell_side_angstrom": 11.182, "positions_angstrom": {"Al": [[3.327, 5.095, 6.733], [0.826, 9.486, 8.951], [6.425, 9.198, 4.954], [5.561, 0.584, 0.178], [0.866, 6.761, 7.18], [9.543, 10.115, 5.882], [10.487, 4.501, 7.826]], "Hf": [[6.177, 8.548, 8.059], [2.363, 3.016, 1.537], [7.579, 3.965, 7.463], [9.174, 7.063, 2.308], [2.79, 0.234, 9.743], [8.784, 6.932, 6.769], [1.695, 4.196, 9.703], [2.673, 1.606, 6.844], [10.489, 1.447, 8.135], [0.367, 9.052, 3.59], [8.025, 2.083, 10.802], [0.393, 1.315, 4.539], [10.055, 4.2, 0.961], [5.489, 3.923, 1.632], [6.197, 6.199, 4.721]], "La": [[3.204, 9.042, 6.356], [0.889, 7.794, 0.351], [4.764, 3.028, 4.766], [4.873, 3.055, 9.254], [3.178, 6.789, 3.189], [3.082, 11.034, 2.632], [5.837, 8.396, 1.481], [8.655, 9.742, 10.16], [11.176, 0.734, 0.577], [8.316, 10.872, 2.678], [8.667, 3.235, 4.262], [6.796, 0.595, 7.03], [4.104, 6.607, 10.082], [0.646, 5.107, 4.367], [7.755, 6.196, 10.27]], "O": [[4.681, 1.942, 6.967], [1.178, 8.426, 7.591], [1.028, 9.974, 2.007], [10.743, 8.694, 9.845], [7.836, 5.318, 5.78], [9.622, 1.142, 3.944], [2.67, 3.61, 5.991], [0.633, 1.465, 6.612], [0.39, 7.143, 2.853], [6.299, 9.8, 3.285], [1.209, 1.65, 2.674], [4.11, 2.489, 2.436], [4.731, 0.657, 9.825], [9.35, 2.251, 1.256], [8.506, 4.057, 10.881], [3.433, 3.818, 11.159], [5.018, 5.173, 3.278], [7.897, 10.293, 5.241], [2.324, 8.901, 4.14], [2.886, 10.954, 7.708], [0.61, 0.099, 9.155], [8.062, 7.798, 8.433], [4.741, 10.611, 1.162], [8.09, 7.993, 0.863], [6.956, 2.779, 5.88], [0.734, 5.483, 8.372], [6.301, 4.961, 8.647], [5.983, 2.398, 0.239], [9.714, 10.351, 0.951], [6.794, 3.185, 2.898], [5.475, 9.832, 6.356], [3.327, 4.848, 8.49], [11.076, 10.48, 4.968], [8.983, 5.359, 8.258], [2.182, 4.608, 2.726], [9.446, 1.027, 9.902], [5.833, 5.514, 0.448], [7.461, 6.66, 3.204], [7.276, 0.214, 0.314], [9.877, 8.42, 6.15], [3.578, 7.659, 1.216], [11.002, 3.191, 4.724], [10.015, 6.2, 0.537], [6.999, 7.759, 6.021], [0.677, 3.52, 0.367], [2.402, 1.068, 0.409], [4.911, 5.144, 5.951], [7.258, 2.375, 8.804], [9.749, 4.945, 2.821], [1.878, 6.008, 10.635], [5.041, 7.815, 4.385], [6.852, 10.277, 8.696], [4.344, 7.731, 7.937], [2.657, 0.904, 4.888], [2.522, 2.234, 8.903], [9.376, 0.023, 7.265], [10.644, 5.895, 6.367], [2.216, 9.461, 10.099], [11.142, 3.261, 9.001], [9.531, 8.788, 3.235], [6.004, 8.039, 10.099], [9.492, 3.117, 7.109], [2.232, 6.376, 6.078]]}}, "run_times": ["melt and quench on the learned potential PET-MAD-S 1.6 (with VASP's single points, to correct its pressure), 6 runs (97 to 100 atoms): 7,228 to 10,594 s each on 4 vCPUs (AMD EPYC).", "r²SCAN+rVV10 relaxation in VASP, 6 runs (97 to 100 atoms): 462 to 8,307 s each on 16 vCPUs (AMD EPYC, Intel Xeon).", "r²SCAN response to a field in VASP, 4 runs (97 to 100 atoms): 1,168 to 3,442 s each on 16 vCPUs (AMD EPYC, Intel Xeon).", "r²SCAN+rVV10 force constants in VASP, 4 runs (97 to 100 atoms): 682 to 2,400 s each on 16 vCPUs (AMD EPYC, Intel Xeon).", "r²SCAN+rVV10 elastic constants in VASP, 6 runs (97 to 100 atoms): 1,092 to 4,280 s each on 16 vCPUs (AMD EPYC).", "HSE06 levels in VASP, 4 runs (97 to 100 atoms): 270 to 543 s each on 16 vCPUs (AMD EPYC, Intel Xeon).", "r²SCAN optical spectrum in VASP, 4 runs (97 to 100 atoms): 885 to 1,351 s each on 16 vCPUs (AMD EPYC, Intel Xeon)."]}